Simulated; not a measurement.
{"formula": "HoAlO3", "space_group": "Pnma", "property": "elastic stiffness", "method": {"name": "r²SCAN, from the stresses under strains of about 1% with the atoms relaxed, at 0 K", "program": "our DFT code", "known_error": "In our tests of r²SCAN on semiconductors and insulators without moments, the bulk modulus was typically 6% from the measured one (167 crystals), and the shear modulus 4%, mostly too high (57)."}, "notes": ["The constants are the independent ones, in Voigt's notation, with x along a and y in the plane of a and b.", "The first three moduli are a polycrystal's, as Hill's means of Reuss's and Voigt's bounds, and they give the sound speeds and the Debye temperature. The hydrostatic bulk modulus is a single crystal's, in the limit of zero pressure. The minimum conductivity is Cahill's estimate of what vibrations alone would carry in the same solid fully disordered, at high temperature, and isn't the crystal's.", "An elastically stable crystal can still have unstable vibrations.", "With 4f held in the core, any softening from those electrons' order or their response to a strain is left out. In our tests on 19 such crystals of trivalent lanthanides, eight of them elements, the bulk modulus was typically 4% from the measured one.", "The remaining notes are on the crystal's structure and ground state.", "Ho is calculated as trivalent, with its 4f electrons held in the core, so their moment and levels are left out. Its PAW file is pslibrary's, regenerated with an added f projector that was set by agreement with VASP.", "The gap in r²SCAN is usually too narrow, but the 4f levels that are left out, above all Pr's and Tb's, can really lie inside a wide gap, and make the real one narrower still."], "caution": "The crystal's structure or ground state is in some doubt; see the notes after the results.", "structure": {"cell": {"a": 5.322, "b": 7.346, "c": 5.146}, "sites": [["Ho", "4c", 0.0567, 0.25, 0.4863], ["Al", "4a", 0, 0, 0], ["O", "4c", 0.4764, 0.25, 0.588], ["O", "8d", 0.2048, 0.5463, 0.7044]], "relaxed_in": "r²SCAN", "starting_structure": "a measured one from the Crystallography Open Database"}, "values": {"bulk_modulus_GPa": 216, "shear_modulus_GPa": 128, "young_modulus_GPa": 321, "poisson_ratio": 0.25, "elastically_stable": true, "elastic_constants_GPa": {"C11": 330, "C12": 144, "C13": 138, "C22": 365, "C23": 149, "C33": 396, "C44": 148, "C55": 110, "C66": 175}, "density_g_per_cm3": 7.92, "hydrostatic_bulk_modulus_GPa": 216, "bulk_modulus_bounds_GPa": [216, 217], "shear_modulus_bounds_GPa": [125, 131], "universal_anisotropy_index": 0.22, "bulk_over_shear_modulus": 1.69, "young_moduli_along_x_y_z_GPa": [254, 279, 313], "linear_compressibilities_along_x_y_z_per_TPa": [1.83, 1.47, 1.34], "longitudinal_sound_speed_km_per_s": 6.99, "transverse_sound_speed_km_per_s": 4.02, "mean_sound_speed_km_per_s": 4.46, "debye_temperature_K": 616, "minimum_lattice_thermal_conductivity_W_per_m_K": 1.8}, "ground_state": {"method": "r²SCAN", "program": "our DFT code", "energy_above_hull_meV_per_atom": 0, "magnetic_order_without_4f_moments": "none"}, "notes_on_the_results": {"notes": ["The remaining notes are on the crystal's structure and ground state.", "Learned potentials relaxed some other structures of this formula and put them higher, and DFT didn't calculate them, so one may still be lower."]}, "run_times": {"this_property": ["Our DFT code, r²SCAN relaxation in a fixed cell for the elastic constants, 5 runs (20 atoms, 96 k-points): from 8 s (1 step) to 53 s (4 steps) on 4 vCPUs, summing to 2.4 min.", "Our DFT code, r²SCAN relaxation in a fixed cell for the elastic constants, 2 runs (20 atoms, 96 k-points, 4 steps): 8 to 17 s each on 16 vCPUs (AMD EPYC).", "Together these used 16 vCPU-minutes."]}}